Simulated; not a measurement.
{"formula": "Bi2SnO5", "space_group": "Pnma", "property": "Bader charges", "method": {"name": "r²SCAN, with Bader's analysis of the density", "program": "our DFT code", "known_error": "In our tests on over 100 crystals, our DFT code's and VASP's mean charges of an element differed by 0.01 e in the median, and by about 0.3 e at most, in perchlorates, where our DFT code's match a calculation with all the electrons."}, "notes": ["Sites are numbered by element in the order of the structure's list, and are given only where an element's atoms differ by 0.05 e or more.", "A Bader charge is not an oxidation state: in a salt it's usually smaller, and in an alloy it also counts how the atoms share the space.", "Our own script averages the atoms' charges, and gives any maximum of the density on a bond between two like atoms of a non-metal or metalloid to those atoms.", "The values leave out spin–orbit coupling.", "The remaining notes are on the crystal's structure and ground state.", "The gap in r²SCAN is typically 20 to 30% too narrow, by our tests.", "With spin–orbit coupling a gap in r²SCAN is usually too narrow, so it needn't be nearer the real one than the gap without."], "caution": "The crystal's structure or ground state is in some doubt; see the notes after the results.", "values": {"mean_charges_e": {"Bi": 1.94, "Sn": 2.58, "O": -1.29}, "charges_of_unlike_sites_e": {"O1": -1.29, "O2": -1.29, "O3": -1.27, "O4": -1.27, "O5": -1.34}, "mean_basin_volumes_Å3": {"Bi": 19.6, "Sn": 10.2, "O": 14.6}}, "structure": {"cell": {"a": 8.05, "b": 3.823, "c": 15.898}, "sites": [["Bi", "4c", 0.1333, 0.25, 0.079], ["Bi", "4c", 0.1758, 0.25, 0.7461], ["Sn", "4c", 0.0968, 0.25, 0.4261], ["O", "4c", 0.226, 0.25, 0.3159], ["O", "4c", 0.308, 0.25, 0.4972], ["O", "4c", 0.3749, 0.25, 0.1429], ["O", "4c", 0.3989, 0.25, 0.6717], ["O", "4c", 0.4351, 0.25, 0.9577]], "relaxed_in": "r²SCAN", "starting_structure": "a calculated one from the Alexandria database"}, "ground_state": {"method": "r²SCAN", "program": "our DFT code", "energy_above_hull_meV_per_atom": 87, "magnetic_order": "none"}, "notes_on_the_results": {"notes": ["The remaining notes are on the crystal's structure and ground state.", "The ground state's band edges weren't searched for again with spin–orbit coupling, so its gap with that may be too wide."]}, "run_times": {"this_property": ["Our DFT code, r²SCAN single point with Bader charges (32 atoms, 80 k-points): 26 s on 16 vCPUs (AMD EPYC)."]}}